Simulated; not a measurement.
{"formula": "Sr2Bi2O2Te3", "space_group": "C2/m", "property": "pair of antisites", "of": {"defect": "Bi and Sr on each other's sites", "charge": 0}, "method": {"name": "r²SCAN+rVV10 supercell, relaxed in a fixed cell", "program": "dft", "known_error": "It wasn't checked against measurement; in our tests larger cells changed it by up to 0.52 eV, and may change it by more where the two atoms aren't neighbours or leave their sites."}, "notes": ["Two nearby atoms of unlike elements, from among Bi, Sr and Te, were exchanged in a supercell of 72 atoms that repeats every 12.9 Å, and all atoms were relaxed in the fixed cell.", "Only the neutral defect was calculated, though in a crystal with a gap a charged one may cost less.", "An element's sites are numbered in the order in which the structure lists them.", "The values leave out spin–orbit coupling.", "The remaining notes are on the crystal's structure and ground state.", "Without spin–orbit coupling, the gap in r²SCAN+rVV10 of a compound of Pb, Bi or Po can be far wider than the real one, as it is in PbTe and Bi₂Te₃.", "With spin–orbit coupling a gap in r²SCAN+rVV10 is usually too narrow, so it needn't be nearer the real one than the gap without."], "structure": {"cell": {"a": 14.221, "b": 4.276, "c": 9.644, "beta": 121.12}, "sites": [["Sr", "4i", 0.1212, 0, 0.4098], ["Bi", "4i", 0.3101, 0, 0.8599], ["O", "4i", 0.3119, 0, 0.6419], ["Te", "2a", 0, 0, 0], ["Te", "4i", 0.3726, 0, 0.2793]], "relaxed_in": "r²SCAN+rVV10", "starting_structure": "a calculated one, made by putting other elements into a structure from the Materials Project or the Crystallography Open Database and relaxing it with the learned potential PET-OMat"}, "values": {"energy_to_exchange_two_nearby_atoms_eV": 0.69}, "ground_state": {"method": "r²SCAN+rVV10", "program": "dft", "energy_above_hull_meV_per_atom": 0, "magnetic_order": "none"}, "notes_on_the_results": {"notes": ["The cheapest pair is Bi–Sr (3.86 Å), whose exchange takes 0.69 eV.", "The mean distance to the atoms that were nearest to each site goes from 2.12 to 2.42 Å with Sr on Bi's site (1 O) and from 2.48 to 2.21 Å with Bi on Sr's site (3 O, which end at 2.14 to 2.29 Å).", "The crystal's gap in r²SCAN+rVV10 is 1.05 eV, and the swap leaves no level deep in it, and no free electrons or holes.", "A learned potential (PET-OMat) gave DFT its first guesses, and found no other low minimum by pushing the atoms around this pair, leaving aside any in which it goes back. Also relaxed: Bi–Sr (3.74 Å), at the same energy. Further pairs were relaxed only with that potential, which puts Bi–Te2 (3.09 Å), Bi–Te1 (3.15 Å), Sr–Te2 (3.75 Å) and 2 more higher, though it can misrank them."]}, "run_times": {"this_property": ["The learned potential PET-OMat, relaxations of a supercell with an antisite pair (72 atoms, 7 defect positions): 45 s on 16 vCPUs (Intel Xeon).", "r²SCAN+rVV10 relaxation in a fixed cell, 3 runs (72 atoms, 4 k-points): from 28 s (5 steps) to 48 s (6 steps) on 16 vCPUs (AMD EPYC), summing to 2.1 min.", "r²SCAN+rVV10 single point, 6 runs (72 atoms): from 31 s to 98 s (both of those: 12 k-points) on 16 vCPUs, summing to 5.4 min.", "r²SCAN+rVV10 single point, 2 runs (9 atoms): 15 s (32 k-points) and 32 s (96 k-points) on 4 vCPUs (Intel Xeon).", "Together these used 2.2 vCPU-hours.", "Its runs, timed or not, include those on the perfect crystal."]}}